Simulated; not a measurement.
{"formula": "GaSF", "space_group": "Pmn2_1", "property": "refractive index and optical absorption", "method": {"name": "r²SCAN+rVV10 by independent particles, moved to HSE06's gap, without excitons, local fields, phonons or spin–orbit coupling", "program": "dft", "known_error": "In our tests on 54 crystals with direct gaps over 1.2 eV, it missed the refractive index measured below the gap by 3% on average, while Abbe numbers were about a quarter too high, and absorption near the edge was often only half the measured."}, "notes": ["Local fields would lower the index and the absorption most for light polarised perpendicular to its layers. In our tests on four layered semiconductors, that index less the one within the layers was 0.2 to 0.6 too high, so a large birefringence may be half the real one, and a small one many times too small or of the wrong sign.", "The remaining notes are on the crystal's structure and ground state.", "The gap in r²SCAN+rVV10 is typically 20 to 30% too narrow, by our tests."], "values": {"refractive_index_at_long_wavelengths": 1.96, "electronic_permittivity": 3.85, "refractive_index_at_589_nm": 2.01, "refractive_index_at_589_nm_by_polarisation": {"along a": 2.12, "along b": 1.91, "along c": 2.01}, "birefringence_at_long_wavelengths": 0.193, "birefringence_at_589_nm": 0.218, "abbe_number": 27, "onset_of_direct_absorption_at_1_per_μm_eV": 4.97, "onset_above_band_gap_eV": 0.17, "onset_of_direct_absorption_at_10_per_μm_eV": 5.35, "direct_absorption_at_589_nm_per_μm": 0, "efficiency_of_an_ideal_solar_cell_0.5_μm_thick_by_direct_absorption_percent": 0.0}, "structure": {"cell": {"a": 3.61, "b": 6.338, "c": 4.964}, "sites": [["Ga", "2a", 0, 0.1404, 0], ["S", "2a", 0, 0.8205, 0.2217], ["F", "2a", 0, 0.3391, 0.2473]], "relaxed_in": "r²SCAN+rVV10", "starting_structure": "a calculated one from the Alexandria database"}, "ground_state": {"method": "r²SCAN+rVV10", "program": "dft", "energy_above_hull_meV_per_atom": 141, "magnetic_order": "none"}, "notes_on_the_results": {"notes": ["Every transition is moved up by 0.85 eV, which makes the least direct gap 4.87 eV, as in HSE06. The band gap in HSE06 is 4.79 eV, and without phonons nothing is absorbed between the two.", "The transition across r²SCAN+rVV10's least direct gap, at Γ, is allowed: its Kane energy 2|p|²/m is 1.68 eV, as a mean over polarisations (0.00 along a, 5.0 along b and 0.00 along c). Another strong transition lies only 0.13 eV higher, and isn't counted.", "Some polarisation reaches 1 per μm at 4.88 eV, and at 5.21 eV all of them do, a spread of 0.33 eV. By axis, it is first reached at 5.00 eV along a, 4.88 eV along b and 5.21 eV along c.", "Up to 12 eV, the mean ε₂, smoothed by 0.1 eV, has peaks of 7.9 at 6.5 eV, 7.2 at 8.1 eV and 6.1 at 9.1 eV.", "The onsets share the error of HSE06's gap. In our tests on crystals other than halides to which it gave 4 to 6 eV, HSE06 missed 14 measured band gaps by 0.4 eV on average, nearly always too narrow, and 28 edges of absorption by as much, either way."]}, "run_times": {"this_property": ["HSE06 single point with band energies (6 atoms, 54 k-points, bands at 5 k-points): 12 s on 16 vCPUs (Intel Xeon).", "r²SCAN+rVV10 single point with independent-particle optics (6 atoms, 144 k-points, 72-point k-mesh for the optics, 49 bands, k·p interpolation between the k-points): 35 s on 4 vCPUs (Intel Xeon).", "r²SCAN+rVV10 single point with independent-particle optics (6 atoms, 144 k-points, 1 k-point for the optics, 13 empty bands): 26 s on 4 vCPUs (Intel Xeon).", "Together these used 7.3 vCPU-minutes."]}}